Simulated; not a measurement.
{"formula": "Sr5As2OS", "space_group": "P4/mmm", "property": "surface energy and band edges", "of": {"face": "(1 0 1)", "termination": "half a plane of Sr2O, with Sr at 1.08 Å beneath it as cut"}, "method": {"name": "r²SCAN+rVV10 on a slab, with HSE06 for the band edges that are marked so", "program": "dft", "known_error": "In our tests on ten faces, ionisation energies were on average 0.4 eV off in HSE06 and 0.8 in r²SCAN, and up to 1.1 and 1.7 too low (MgO), and seven faces' affinities 0.3 and 0.4 eV off on average, and up to 0.9 and 1.2; the surface energy is untested."}, "notes": ["The band edges are the crystal's own, and leave out the face's states in the gap.", "The cut leaves half of one plane on each side, and a face that ends in a whole plane can have very different values.", "The cut breaks 12.2 Sr–As (3.29 to 3.38 Å), 5.2 Sr–O (2.37 to 2.77 Å) and 3.5 Sr–S (3.35 Å) bonds per nm², for the two new faces together.", "The slab is bare and stoichiometric. A learned potential (PET-OMat) chose its cut and starting positions, from which r²SCAN+rVV10 relaxed it, with its middle held. A reconstruction may have been missed.", "The remaining notes are on the crystal's structure and ground state.", "The gap in r²SCAN+rVV10 is typically 20 to 30% too narrow, by our tests."], "caution": "Some of these results are doubtful; see the notes after them.", "structure": {"cell": {"a": 4.734, "c": 11.2}, "sites": [["Sr", "1a", 0, 0, 0], ["Sr", "2e", 0, 0.5, 0.5], ["Sr", "2h", 0.5, 0.5, 0.2523], ["As", "2g", 0, 0, 0.2956], ["O", "1d", 0.5, 0.5, 0.5], ["S", "1c", 0.5, 0.5, 0]], "relaxed_in": "r²SCAN+rVV10", "starting_structure": "a calculated one from the Alexandria database", "slab": {"atoms": 90, "thickness_A": 21.8, "surface_cell": {"a": 9.47, "b": 12.16, "gamma": 90.0}}}, "values": {"surface_energy_J_per_m2": 0.94, "ionisation_energy_eV": 2.39, "electron_affinity_eV": 0.94, "ionisation_energy_hse06_eV": 2.46, "electron_affinity_hse06_eV": 0.66, "gap_at_face_eV": 0.23, "empty_surface_states_below_conduction_bottom_eV": 1.22, "tensile_surface_stress_averaged_over_directions_N_per_m": -0.7, "outer_atoms_move_out_from_slab_middle_A": {"Sr": {"least": -1.06, "greatest": 0.31}, "O": -0.13}}, "ground_state": {"method": "r²SCAN+rVV10", "program": "dft", "energy_above_hull_meV_per_atom": 66, "magnetic_order": "none"}, "notes_on_the_results": {"notes": ["Relaxing moves Sr atoms by up to 1.1 Å, so the values are of a face that has rearranged, and may no longer end as it was cut.", "Another cut of this face gives 0.9 J/m², as the mean of its two sides.", "Another cut of this face gives 0.85 J/m², as the mean of its two sides."]}, "run_times": {"this_property": ["The learned potential PET-OMat, first guess at the structure, which DFT may not use (9 atoms): 8 s on 4 vCPUs (AMD EPYC).", "The learned potential PET-OMat, screening and relaxations of candidate slabs, 4 runs (at most 128 atoms): from 33 s (1 face) to 6.8 min (12 faces) on 16 vCPUs, summing to 9.5 min.", "r²SCAN+rVV10 relaxation in a fixed cell, 11 runs (cell with vacuum): from 16 s (18 atoms, 16 k-points, 6 steps) to 7.3 min (90 atoms, 16 k-points, 7 steps) on 16 vCPUs, summing to 25 min.", "r²SCAN+rVV10 relaxation in a fixed cell (9 atoms, 16 k-points, cell with vacuum, 5 steps): 19 s on 4 vCPUs (AMD EPYC).", "r²SCAN+rVV10 single point, 21 runs: from 9 s (18 atoms, 72 k-points) to 6.8 min (90 atoms, 36 k-points, cell with vacuum) on 16 vCPUs, summing to 31 min.", "r²SCAN+rVV10 single point, 10 runs: from 6 s (9 atoms, 9 k-points, cell with vacuum) to 39 s (36 atoms, 4 k-points, cell with vacuum) on 4 vCPUs, summing to 2.5 min.", "r²SCAN+rVV10 single point with band energies, 3 runs (cell with vacuum): from 16 s (18 atoms, 25 k-points, bands at 17 k-points) to 3.3 min (90 atoms, 9 k-points, bands at 12 k-points) on 16 vCPUs (AMD EPYC), summing to 4.9 min.", "r²SCAN+rVV10 single point with band energies, 2 runs (9 atoms, bands at 1 k-point): 6 s (36 k-points) and 12 s (64 k-points) on 4 vCPUs (AMD EPYC).", "HSE06 single point with band energies (9 atoms, 64 k-points, bands at 1 k-point): 15 s on 16 vCPUs (AMD EPYC).", "HSE06 single point, 5 runs (cell with vacuum): from 13 s (9 atoms, 9 k-points) to 6.3 min (54 atoms, 5 k-points) on 16 vCPUs (AMD EPYC), summing to 12 min.", "Together these used 22 vCPU-hours.", "These runs were for 6 cuts of its faces together."]}}